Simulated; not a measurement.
{"formula": "Fe3Co2", "space_group": "R-3m", "property": "plasma frequency and Fermi velocity", "method": {"name": "r²SCAN", "program": "The DFT code and BoltzTraP2 26.3.1", "known_error": "In our tests on 28 metals, its plasma frequencies missed the measured ones by 13% in the median and were mostly too high, most of all in the magnets Fe and FeSn, at 1.7 and 2.6 times the measured."}, "notes": ["BoltzTraP2 interpolated the bands from 2635 irreducible k-points. The sums over the Fermi surface are at 300 K, without spin–orbit coupling. The plasma frequency is Drude's, unscreened. All electrons are taken to have one mean free path λ, which isn't calculated. Correlations that make electrons heavier are left out.", "These are the figures of the magnetic order that is given, and can change much with that order.", "The remaining notes are on the crystal's structure and ground state.", "r²SCAN puts the magnetic metals Cr, Fe and Co too low in energy beside many of their compounds, so one that has been made can seem unstable, most of all where that element is among its competing phases.", "r²SCAN can give a metal moments that are too large, or that the real one lacks, and can choose the wrong order."], "caution": "The crystal's structure or ground state is in some doubt; see the notes after the results.", "structure": {"cell": {"a": 4.015, "c": 12.312}, "sites": [["Fe", "3a", 0, 0, 0], ["Fe", "6c", 0, 0, 0.2031], ["Co", "6c", 0, 0, 0.4005]], "relaxed_in": "r²SCAN", "starting_structure": "a calculated one from the Alexandria database"}, "values": {"plasma_frequency_eV": 6.89, "rms_fermi_velocity_1e5_m_per_s": 6.99, "resistivity_times_mean_free_path_1e-16_ohm_m2": 8.84, "lowest_plasma_frequency_eV": 6.84, "highest_plasma_frequency_eV": 6.99, "resistivity_times_mean_free_path_along_best_axis_1e-16_ohm_m2": 8.19, "resistivity_times_mean_free_path_along_worst_axis_1e-16_ohm_m2": 9.2, "spin_polarisation_of_current_percent": 67}, "ground_state": {"method": "r²SCAN", "program": "dft", "energy_above_hull_meV_per_atom": 33, "magnetic_order": "ferromagnetic"}, "notes_on_the_results": {"notes": ["The plasma frequency is 6.84 eV in the ab plane and 6.99 along c, with a root mean square of 6.89.", "The resistivity times λ is 9.20 × 10⁻¹⁶ Ω m² in the ab plane and 8.19 along c, with a harmonic mean of 8.84.", "The mean plasma frequency is 6.29 eV for the majority spin and 2.82 eV for the minority spin, which add in squares. In these sums the two spins have 0.13 and 0.29 states per eV and atom, with root-mean-square velocities of 11.4 and 3.45 × 10⁵ m/s. With one relaxation time, the current's spin polarisation is 67%, in favour of the majority spin.", "The remaining notes are on the crystal's structure and ground state.", "Another structure of this formula, one from Alexandria in space group I4/mmm, lies 30 meV per atom below the crystal."]}, "run_times": {"this_property": ["r²SCAN single point with band energies (5 atoms, 1,600 k-points, bands at 165 k-points, spin-polarised): 19 s on 4 vCPUs (AMD EPYC).", "r²SCAN single point with band energies, 10 runs (5 atoms, 1,600 k-points, spin-polarised): from 9 s (bands at 366 k-points) to 16 s (bands at 532 k-points) on 16 vCPUs (AMD EPYC), summing to 2.1 min.", "BoltzTraP2, band interpolation and Boltzmann transport, 4 runs (5 atoms, 6 bands): from 13 s (165 irreducible k-points) to 57 s (2,635 irreducible k-points) on 4 vCPUs (Intel Xeon), summing to 1.8 min.", "Together these used 42 vCPU-minutes."]}}